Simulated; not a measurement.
{"series": "CHCCHCC* → CHCC* + CHC* on CoAl(110)", "what_changes": "the layer that covers the face", "about": "These values are gathered from the members' own records, and the series may have further members that aren't given here. A pair of members is compared in the methods that have both. The methods disagree on it if two put it in opposite orders, each by more than any stated margin, and it's otherwise too close to tell if one is within that margin. Signs are counted likewise. A percentage is null where the mean size is within the margin. Agreement between methods doesn't show that they're right.", "quantities": [{"quantity": "the top above the reactants, in eV", "methods_and_checks": ["Plane-wave PAW DFT. rev-vdW-DF2 made the structures and vibrations, from starts that learned potentials proposed, and r²SCAN+rVV10, optB88-vdW and RPBE are single points on those structures. optB88-vdW is close kin to rev-vdW-DF2, so their agreement shows little. RPBE has no dispersion, so it binds large fragments too weakly, to the slab and to each other. A star marks what is adsorbed. Energies are electronic, with no zero-point energy unless they say so. PET-MAD ran with D3 dispersion. A covered cell keeps its whole layer, and no barrier to getting through that is counted. Against 15 barriers of small molecules on Ru, Rh, Ir and NiAl, derived from measurements (three are those of functionals that match molecular beams, one of them RPBE), the mean absolute error was 0.41 eV (46% of the mean size) in rev-vdW-DF2, 0.50 (55%) in r²SCAN+rVV10, 0.35 (39%) in optB88-vdW and 0.16 (18%) in RPBE. On average rev-vdW-DF2 put the 7 from the gas 0.56 eV (77%) too low, the 5 splittings on the surface 0.29 eV (31%) too low and the 3 recombinations 0.28 eV (22%) too high. In rev-vdW-DF2, 29 differences between them of over 0.2 eV (0.87 on average) were 58% off, and 86% had the right sign. So rev-vdW-DF2 missed our pass mark (0.2 eV and 25%, with differences under 50% off and 85% right in sign). RPBE met it. Trends between faces are barely tested. No measured case had a halogen, a precursor or a large ligand, or was on Mo or a silicide. That check is of clean faces. Among spectators only two values were checked, water's binding among O on Ru and CO's barrier to burning among O on Rh (with 0.44 of a layer, against the measured 0.5), and the mean absolute error was 0.18 eV (20% of the mean size) in rev-vdW-DF2, 0.33 (37%) in r²SCAN+rVV10, 0.18 (21%) in optB88-vdW and 0.27 (30%) in RPBE. These are too few for a pass."], "members": [{"member": "none", "rev-vdW-DF2": 1.64, "r²SCAN+rVV10": 1.66, "optB88-vdW": 1.63, "RPBE": 1.71}, {"member": "O*, 6 in the cell, or 6.6 a nm²", "note": "On the lowest proposed path DFT found no saddle, and its start relaxed straight to the products. Its own record lists doubts. ", "rev-vdW-DF2": 1.41, "r²SCAN+rVV10": 1.55, "optB88-vdW": 1.33, "RPBE": 1.3}], "agreement": {"margin": 0.05, "all methods but RPBE": {"on_each_member's_sign": {"agree": 2, "disagree": 0}, "on_each_pair's_order": {"agree": 1, "disagree": 0}}, "all methods": {"on_each_member's_sign": {"agree": 2, "disagree": 0}, "on_each_pair's_order": {"agree": 1, "disagree": 0}}, "r²SCAN+rVV10 against rev-vdW-DF2": {"on_each_member's_sign": {"agree": 2, "disagree": 0}, "on_each_pair's_order": {"agree": 1, "disagree": 0}, "mean_difference": 0.08, "mean_absolute_difference_as_percent_of_the_mean_size": 5.2, "mean_absolute_difference_in_changes_between_members_as_percent_of_their_mean_size": 52.2}, "optB88-vdW against rev-vdW-DF2": {"on_each_member's_sign": {"agree": 2, "disagree": 0}, "on_each_pair's_order": {"agree": 1, "disagree": 0}, "mean_difference": -0.045, "mean_absolute_difference_as_percent_of_the_mean_size": 3.0, "mean_absolute_difference_in_changes_between_members_as_percent_of_their_mean_size": 30.4}, "RPBE against rev-vdW-DF2": {"on_each_member's_sign": {"agree": 2, "disagree": 0}, "on_each_pair's_order": {"agree": 1, "disagree": 0}, "mean_difference": -0.02, "mean_absolute_difference_as_percent_of_the_mean_size": 5.9, "mean_absolute_difference_in_changes_between_members_as_percent_of_their_mean_size": 78.3}}}]}